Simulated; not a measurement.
{"material": "amorphous Ta₀.₆B₀.₄O₂.₁ on GaN", "family": "amorphous insulators on GaN and silicon carbide", "design": {"channel": "GaN", "host": "Ta", "guest": "B", "share": 0.4, "nitrogen": 0}, "what": "one periodic stack of amorphous Ta₀.₆B₀.₄O₂.₁ and GaN(0001), with two interfaces", "formula": "Ga120Ta22B14H18N120O85", "method": "Quenched from the melt with the learned potential PET-MAD, and partly relaxed in r²SCAN with the channel's inner planes held. The barriers use this stack's line-up, HSE06 edges for the channel, and dielectric-dependent PBE0 edges for the vibrating glass. The channel is two mirrored halves, whose backs are capped with hydrogen and face each other across a gap.", "check_against_measurements": {"summary": "Barriers for holes were compared with 18 photoemission values from three groups, mostly of simple oxides on GaN. A change of insulator within one group's values was 0.63 eV off, against 1.03 eV for predicting no change, but among the metal oxides alone it was hardly better than predicting no change. Barriers for electrons failed the same check (1.6 eV off, no better than no change), and oxynitrides, the interface's own dipole and the other properties are unchecked.", "properties": {"barrier for holes": {"bar": "missed, with an error in a change of 0.63 eV, where 0.5 was allowed and predicting no change gives 1.03", "least_change_taken_as_resolved": "0.65 eV"}}, "failed": {"barrier for electrons": "an error in a change of 1.63 eV, against a bar of 0.50 and 1.60 for predicting no change"}}, "known_limit": "Against 12 measured cases on GaN and SiC, ten of this method's conduction edges were within about 0.8 eV, as often high as low. MgO's was about 3 eV too low, and that of an oxide of Al and Ti 1.5 eV too high. So a change in the barrier for electrons between insulators was no better than predicting none.", "caveats": ["By our own rule, a cell is partly crystallised if its cations' strongest Bragg peak is over half a perfect crystal's. Glassy ones have 0.15 to 0.4 of it, and some lie between.", "The hybrid's gaps of these glasses can miss those of real films by about 2 eV either way. Silica's is 9.9 eV against a measured 8.9 (Afanas'ev and Stesmans, 2000), and MgO's barriers on GaN are 2.3 eV for holes and 0.1 for electrons, against a measured 1.2 and 2.8 (Supardan and colleagues, 2019)."], "against_photoemission": "This very pair wasn't compared. In the check's Ta₂O₅ on GaN, the insulator's conduction edge over the channel's valence edge is 0.78 eV above one group's measured value, and the barrier for holes is 0.44 eV above one group's measured value. This design may miss by another amount.", "quench_ps": 13.8, "partly_crystallised": false, "strongest_bragg_peak_of_the_cations": 0.207, "barriers_ev": {"electrons": 1.854, "holes": 1.441}, "r2scan_gap_at_one_k_point_ev": 2.353, "largest_force_left_ev_angstrom": 0.268, "structure_from_learned_potential": {"lattice_angstrom": [[9.567, 5.524, 0.0], [-9.567, 5.524, 0.0], [0.0, 0.0, 46.39]], "sites_fractional": [["Ga", 0.0008, 0.504, 0.6044], ["Ga", 0.1715, 0.8398, 0.6022], ["Ga", 0.0007, 0.008, 0.6039], ["Ga", 0.1721, 0.3391, 0.6055], ["Ga", 0.3361, 0.6702, 0.6029], ["Ga", 0.334, 0.1726, 0.6027], ["Ga", 0.506, 0.5092, 0.6055], ["Ga", 0.6721, 0.8423, 0.6055], ["Ga", 0.4986, 0.0016, 0.6046], ["Ga", 0.6701, 0.3348, 0.6028], ["Ga", 0.836, 0.6722, 0.6043], ["Ga", 0.8308, 0.1687, 0.6042], ["N", 0.1687, 0.6699, 0.5905], ["N", 0.3353, 0.0057, 0.5897], ["N", 0.1678, 0.1729, 0.5904], ["N", 0.3369, 0.5034, 0.5905], ["N", 0.5038, 0.8382, 0.5908], ["N", 0.5037, 0.3404, 0.5917], ["N", 0.6728, 0.6758, 0.591], ["N", 0.8326, 0.0052, 0.59], ["N", 0.6646, 0.1652, 0.5898], ["N", 0.8355, 0.5052, 0.5904], ["N", 0.0031, 0.8408, 0.591], ["N", 0.0013, 0.3362, 0.5925], ["Ga", 0.167, 0.6667, 0.5484], ["Ga", 0.3341, 0.0007, 0.5481], ["Ga", 0.1664, 0.1675, 0.5486], ["Ga", 0.3339, 0.5, 0.5488], ["Ga", 0.5013, 0.8345, 0.5489], ["Ga", 0.5008, 0.3349, 0.549], ["Ga", 0.6675, 0.6682, 0.549], ["Ga", 0.8324, 0.0001, 0.5485], ["Ga", 0.6662, 0.1657, 0.5483], ["Ga", 0.8339, 0.501, 0.5486], ["Ga", 0.0, 0.8344, 0.5487], ["Ga", 0.0003, 0.3334, 0.5494], ["N", 0.0, 0.5, 0.535], ["N", 0.1667, 0.8333, 0.535], ["N", 0.0, 0.0, 0.535], ["N", 0.1667, 0.3333, 0.535], ["N", 0.3333, 0.6667, 0.535], ["N", 0.3333, 0.1667, 0.535], ["N", 0.5, 0.5, 0.535], ["N", 0.6667, 0.8333, 0.535], ["N", 0.5, 0.0, 0.535], ["N", 0.6667, 0.3333, 0.535], ["N", 0.8333, 0.6667, 0.535], ["N", 0.8333, 0.1667, 0.535], ["Ga", 0.0, 0.5, 0.4928], ["Ga", 0.1667, 0.8333, 0.4928], ["Ga", 0.0, 0.0, 0.4928], ["Ga", 0.1667, 0.3333, 0.4928], ["Ga", 0.3333, 0.6667, 0.4928], ["Ga", 0.3333, 0.1667, 0.4928], ["Ga", 0.5, 0.5, 0.4928], ["Ga", 0.6667, 0.8333, 0.4928], ["Ga", 0.5, 0.0, 0.4928], ["Ga", 0.6667, 0.3333, 0.4928], ["Ga", 0.8333, 0.6667, 0.4928], ["Ga", 0.8333, 0.1667, 0.4928], ["N", 0.1667, 0.6667, 0.479], ["N", 0.3333, 1.0, 0.479], ["N", 0.1667, 0.1667, 0.479], ["N", 0.3333, 0.5, 0.479], ["N", 0.5, 0.8333, 0.479], ["N", 0.5, 0.3333, 0.479], ["N", 0.6667, 0.6667, 0.479], ["N", 0.8333, 1.0, 0.479], ["N", 0.6667, 0.1667, 0.479], ["N", 0.8333, 0.5, 0.479], ["N", 0.0, 0.8333, 0.479], ["N", 1.0, 0.3333, 0.479], ["Ga", 0.1667, 0.6667, 0.4369], ["Ga", 0.3333, 1.0, 0.4369], ["Ga", 0.1667, 0.1667, 0.4369], ["Ga", 0.3333, 0.5, 0.4369], ["Ga", 0.5, 0.8333, 0.4369], ["Ga", 0.5, 0.3333, 0.4369], ["Ga", 0.6667, 0.6667, 0.4369], ["Ga", 0.8333, 1.0, 0.4369], ["Ga", 0.6667, 0.1667, 0.4369], ["Ga", 0.8333, 0.5, 0.4369], ["Ga", 0.0, 0.8333, 0.4369], ["Ga", 1.0, 0.3333, 0.4369], ["N", 0.0, 0.5, 0.4231], ["N", 0.1667, 0.8333, 0.4231], ["N", 0.0, 0.0, 0.4231], ["N", 0.1667, 0.3333, 0.4231], ["N", 0.3333, 0.6667, 0.4231], ["N", 0.3333, 0.1667, 0.4231], ["N", 0.5, 0.5, 0.4231], ["N", 0.6667, 0.8333, 0.4231], ["N", 0.5, 0.0, 0.4231], ["N", 0.6667, 0.3333, 0.4231], ["N", 0.8333, 0.6667, 0.4231], ["N", 0.8333, 0.1667, 0.4231], ["Ga", 0.0, 0.5, 0.3809], ["Ga", 0.1667, 0.8333, 0.3809], ["Ga", 0.0, 0.0, 0.3809], ["Ga", 0.1667, 0.3333, 0.3809], ["Ga", 0.3333, 0.6667, 0.3809], ["Ga", 0.3333, 0.1667, 0.3809], ["Ga", 0.5, 0.5, 0.3809], ["Ga", 0.6667, 0.8333, 0.3809], ["Ga", 0.5, 0.0, 0.3809], ["Ga", 0.6667, 0.3333, 0.3809], ["Ga", 0.8333, 0.6667, 0.3809], ["Ga", 0.8333, 0.1667, 0.3809], ["N", 0.1667, 0.6667, 0.3671], ["N", 0.3333, 1.0, 0.3671], ["N", 0.1667, 0.1667, 0.3671], ["N", 0.3333, 0.5, 0.3671], ["N", 0.5, 0.8333, 0.3671], ["N", 0.5, 0.3333, 0.3671], ["N", 0.6667, 0.6667, 0.3671], ["N", 0.8333, 1.0, 0.3671], ["N", 0.6667, 0.1667, 0.3671], ["N", 0.8333, 0.5, 0.3671], ["N", 0.0, 0.8333, 0.3671], ["N", 1.0, 0.3333, 0.3671], ["H", 0.3333, 1.0, 0.3451], ["H", 0.1667, 0.1667, 0.3451], ["H", 0.3333, 0.5, 0.3451], ["H", 0.5, 0.8333, 0.3451], ["H", 0.6667, 0.6667, 0.3451], ["H", 0.6667, 0.1667, 0.3451], ["H", 0.8333, 0.5, 0.3451], ["H", 0.0, 0.8333, 0.3451], ["H", 1.0, 0.3333, 0.3451], ["Ga", 0.9967, 0.4959, 0.0011], ["Ga", 0.1677, 0.8407, 0.9993], ["Ga", 0.9939, 0.9972, 0.0006], ["Ga", 0.1658, 0.3334, 0.0019], ["Ga", 0.333, 0.6665, 0.9997], ["Ga", 0.3298, 0.167, 0.0007], ["Ga", 0.4962, 0.4982, 0.0007], ["Ga", 0.6641, 0.8318, 0.9983], ["Ga", 0.5025, 0.0024, 0.9994], ["Ga", 0.6631, 0.3314, 0.0032], ["Ga", 0.8292, 0.6619, 0.0009], ["Ga", 0.8275, 0.1653, 0.9999], ["N", 0.1657, 0.6702, 0.0122], ["N", 0.336, 0.0027, 0.0136], ["N", 0.1616, 0.1621, 0.0141], ["N", 0.3323, 0.5017, 0.0149], ["N", 0.4996, 0.8343, 0.013], ["N", 0.494, 0.3308, 0.015], ["N", 0.6634, 0.665, 0.0139], ["N", 0.8283, 0.9988, 0.0138], ["N", 0.6639, 0.1663, 0.0154], ["N", 0.8327, 0.4993, 0.0149], ["N", 0.9973, 0.8302, 0.0137], ["N", 0.9969, 0.3285, 0.0144], ["Ga", 0.1671, 0.6677, 0.0552], ["Ga", 0.3344, 0.0006, 0.0557], ["Ga", 0.166, 0.1657, 0.0561], ["Ga", 0.3338, 0.5007, 0.0563], ["Ga", 0.5006, 0.8338, 0.0552], ["Ga", 0.4988, 0.3329, 0.0565], ["Ga", 0.6661, 0.6669, 0.0557], ["Ga", 0.8323, 0.9997, 0.0556], ["Ga", 0.6664, 0.166, 0.0565], ["Ga", 0.8337, 0.5004, 0.0565], ["Ga", 0.9999, 0.8329, 0.0558], ["Ga", 0.9992, 0.3319, 0.0561], ["N", 0.0, 0.5, 0.0698], ["N", 0.1667, 0.8333, 0.0698], ["N", 0.0, 0.0, 0.0698], ["N", 0.1667, 0.3333, 0.0698], ["N", 0.3333, 0.6667, 0.0698], ["N", 0.3333, 0.1667, 0.0698], ["N", 0.5, 0.5, 0.0698], ["N", 0.6667, 0.8333, 0.0698], ["N", 0.5, 0.0, 0.0698], ["N", 0.6667, 0.3333, 0.0698], ["N", 0.8333, 0.6667, 0.0698], ["N", 0.8333, 0.1667, 0.0698], ["Ga", 0.0, 0.5, 0.112], ["Ga", 0.1667, 0.8333, 0.112], ["Ga", 0.0, 0.0, 0.112], ["Ga", 0.1667, 0.3333, 0.112], ["Ga", 0.3333, 0.6667, 0.112], ["Ga", 0.3333, 0.1667, 0.112], ["Ga", 0.5, 0.5, 0.112], ["Ga", 0.6667, 0.8333, 0.112], ["Ga", 0.5, 0.0, 0.112], ["Ga", 0.6667, 0.3333, 0.112], ["Ga", 0.8333, 0.6667, 0.112], ["Ga", 0.8333, 0.1667, 0.112], ["N", 0.1667, 0.6667, 0.1258], ["N", 0.3333, 1.0, 0.1258], ["N", 0.1667, 0.1667, 0.1258], ["N", 0.3333, 0.5, 0.1258], ["N", 0.5, 0.8333, 0.1258], ["N", 0.5, 0.3333, 0.1258], ["N", 0.6667, 0.6667, 0.1258], ["N", 0.8333, 1.0, 0.1258], ["N", 0.6667, 0.1667, 0.1258], ["N", 0.8333, 0.5, 0.1258], ["N", 0.0, 0.8333, 0.1258], ["N", 1.0, 0.3333, 0.1258], ["Ga", 0.1667, 0.6667, 0.168], ["Ga", 0.3333, 1.0, 0.168], ["Ga", 0.1667, 0.1667, 0.168], ["Ga", 0.3333, 0.5, 0.168], ["Ga", 0.5, 0.8333, 0.168], ["Ga", 0.5, 0.3333, 0.168], ["Ga", 0.6667, 0.6667, 0.168], ["Ga", 0.8333, 1.0, 0.168], ["Ga", 0.6667, 0.1667, 0.168], ["Ga", 0.8333, 0.5, 0.168], ["Ga", 0.0, 0.8333, 0.168], ["Ga", 1.0, 0.3333, 0.168], ["N", 0.0, 0.5, 0.1818], ["N", 0.1667, 0.8333, 0.1818], ["N", 0.0, 0.0, 0.1818], ["N", 0.1667, 0.3333, 0.1818], ["N", 0.3333, 0.6667, 0.1818], ["N", 0.3333, 0.1667, 0.1818], ["N", 0.5, 0.5, 0.1818], ["N", 0.6667, 0.8333, 0.1818], ["N", 0.5, 0.0, 0.1818], ["N", 0.6667, 0.3333, 0.1818], ["N", 0.8333, 0.6667, 0.1818], ["N", 0.8333, 0.1667, 0.1818], ["Ga", 0.0, 0.5, 0.2239], ["Ga", 0.1667, 0.8333, 0.2239], ["Ga", 0.0, 0.0, 0.2239], ["Ga", 0.1667, 0.3333, 0.2239], ["Ga", 0.3333, 0.6667, 0.2239], ["Ga", 0.3333, 0.1667, 0.2239], ["Ga", 0.5, 0.5, 0.2239], ["Ga", 0.6667, 0.8333, 0.2239], ["Ga", 0.5, 0.0, 0.2239], ["Ga", 0.6667, 0.3333, 0.2239], ["Ga", 0.8333, 0.6667, 0.2239], ["Ga", 0.8333, 0.1667, 0.2239], ["N", 0.1667, 0.6667, 0.2377], ["N", 0.3333, 1.0, 0.2377], ["N", 0.1667, 0.1667, 0.2377], ["N", 0.3333, 0.5, 0.2377], ["N", 0.5, 0.8333, 0.2377], ["N", 0.5, 0.3333, 0.2377], ["N", 0.6667, 0.6667, 0.2377], ["N", 0.8333, 1.0, 0.2377], ["N", 0.6667, 0.1667, 0.2377], ["N", 0.8333, 0.5, 0.2377], ["N", 0.0, 0.8333, 0.2377], ["N", 1.0, 0.3333, 0.2377], ["H", 0.3333, 1.0, 0.2597], ["H", 0.1667, 0.1667, 0.2597], ["H", 0.3333, 0.5, 0.2597], ["H", 0.5, 0.8333, 0.2597], ["H", 0.6667, 0.6667, 0.2597], ["H", 0.6667, 0.1667, 0.2597], ["H", 0.8333, 0.5, 0.2597], ["H", 0.0, 0.8333, 0.2597], ["H", 1.0, 0.3333, 0.2597], ["O", 0.3634, 0.686, 0.6423], ["Ta", 0.506, 0.6939, 0.6634], ["O", 0.5329, 0.8504, 0.8996], ["O", 0.8856, 0.1888, 0.8308], ["O", 0.5637, 0.5865, 0.7973], ["O", 0.307, 0.8054, 0.7826], ["O", 0.1928, 0.9004, 0.9608], ["O", 0.6971, 0.3178, 0.6407], ["O", 0.7142, 0.6988, 0.7186], ["O", 0.4621, 0.6489, 0.7463], ["O", 0.6313, 0.3368, 0.8141], ["O", 0.0818, 0.2199, 0.7883], ["O", 0.1709, 0.5252, 0.9279], ["B", 0.1679, 0.7527, 0.7866], ["O", 0.3644, 0.2187, 0.7782], ["Ta", 0.7576, 0.2542, 0.8196], ["O", 0.2802, 0.4753, 0.7899], ["O", 0.1969, 0.9602, 0.6924], ["Ta", 0.3272, 0.6456, 0.7186], ["O", 0.2224, 0.3343, 0.7261], ["O", 0.4825, 0.7616, 0.8116], ["Ta", 0.8332, 0.8168, 0.9393], ["O", 0.7239, 0.2502, 0.8635], ["O", 0.6818, 0.8182, 0.9591], ["Ta", 0.7571, 0.1361, 0.7431], ["Ta", 0.1503, 0.8474, 0.7278], ["Ta", 0.1871, 0.3747, 0.6842], ["O", 0.4879, 0.3443, 0.9155], ["O", 0.6731, 0.8617, 0.6471], ["O", 0.2324, 0.5584, 0.8422], ["O", 0.8721, 0.8836, 0.6879], ["B", 0.0184, 0.0827, 0.7934], ["B", 0.0414, 0.1873, 0.9009], ["O", 0.5082, 0.6303, 0.8613], ["B", 0.9199, 0.8781, 0.761], ["O", 0.9856, 0.8383, 0.9147], ["O", 0.657, 0.136, 0.9187], ["Ta", 0.8318, 0.3092, 0.8951], ["O", 0.0137, 0.2017, 0.6861], ["B", 0.8414, 0.806, 0.7119], ["O", 0.3086, 0.1569, 0.9586], ["Ta", 0.3921, 0.5671, 0.8215], ["O", 0.9456, 0.0181, 0.8178], ["B", 0.6623, 0.1085, 0.9484], ["O", 0.0347, 0.6348, 0.9309], ["O", 0.1761, 0.8418, 0.6433], ["O", 0.359, 0.6657, 0.961], ["Ta", 0.4584, 0.9763, 0.9057], ["O", 0.9952, 0.4569, 0.9633], ["Ta", 0.6198, 0.6382, 0.7565], ["O", 0.6583, 0.3446, 0.9644], ["Ta", 0.1415, 0.3627, 0.7585], ["O", 0.7712, 0.2324, 0.7803], ["O", 0.8064, 0.6476, 0.9604], ["Ta", 0.5569, 0.6975, 0.8972], ["O", 0.9642, 0.9627, 0.9619], ["O", 0.6393, 0.9644, 0.7641], ["O", 0.5915, 0.4585, 0.7574], ["O", 0.6054, 0.0537, 0.8215], ["B", 0.7393, 0.2435, 0.6557], ["O", 0.9879, 0.458, 0.878], ["O", 0.9544, 0.2658, 0.7434], ["O", 0.1569, 0.5194, 0.6926], ["Ta", 0.1288, 0.7963, 0.9083], ["B", 0.3041, 0.5892, 0.9373], ["O", 0.1139, 0.7067, 0.8134], ["B", 0.8548, 0.9708, 0.8819], ["O", 0.0087, 0.689, 0.7011], ["O", 0.2867, 0.0153, 0.9176], ["O", 0.4837, 0.1639, 0.6908], ["O", 0.7916, 0.7936, 0.7717], ["O", 0.528, 0.0263, 0.9594], ["Ta", 0.3293, 0.3388, 0.9354], ["O", 0.1813, 0.2573, 0.9084], ["O", 0.8682, 0.6851, 0.644], ["Ta", 0.0179, 0.6862, 0.6614], ["O", 0.0853, 0.7491, 0.7641], ["Ta", 0.656, 0.4611, 0.9361], ["O", 0.313, 0.1549, 0.6423], ["O", 0.011, 0.5319, 0.6442], ["O", 0.7668, 0.0415, 0.7093], ["O", 0.4886, 0.7866, 0.6969], ["Ta", 0.344, 0.0389, 0.6651], ["B", 0.6132, 0.2043, 0.7013], ["O", 0.0221, 0.9971, 0.7722], ["O", 0.2681, 0.0166, 0.7476], ["O", 0.5348, 0.5602, 0.6435], ["O", 0.4561, 0.0681, 0.7793], ["B", 0.2627, 0.0242, 0.9465], ["O", 0.7772, 0.4294, 0.913], ["B", 0.0675, 0.5392, 0.9414], ["O", 0.9186, 0.4434, 0.8239], ["O", 0.7989, 0.164, 0.6453], ["O", 0.495, 0.4638, 0.9616], ["O", 0.6731, 0.6314, 0.9156], ["O", 0.3869, 0.5311, 0.6911], ["Ta", 0.8589, 0.0359, 0.6719], ["O", 0.7713, 0.8712, 0.9017], ["O", 0.2017, 0.3638, 0.6447], ["O", 0.7964, 0.9759, 0.8569], ["Ta", 0.5014, 0.9271, 0.7929], ["O", 0.095, 0.7291, 0.8707], ["O", 0.3002, 0.7987, 0.9156], ["Ta", 0.5073, 0.3784, 0.7973], ["O", 0.1829, 0.5454, 0.748], ["O", 0.2137, 0.3393, 0.9641], ["B", 0.3631, 0.0997, 0.7679], ["O", 0.9938, 0.0605, 0.8878], ["O", 0.4303, 0.0072, 0.8707], ["B", 0.8779, 0.0656, 0.8349], ["O", 0.9674, 0.0376, 0.641], ["O", 0.4618, 0.9951, 0.6437], ["O", 0.7846, 0.1515, 0.9615], ["O", 0.9483, 0.2313, 0.9062], ["O", 0.9517, 0.8525, 0.7327], ["O", 0.7295, 0.245, 0.6851], ["O", 0.4051, 0.3936, 0.8279], ["Ta", 0.0746, 0.5795, 0.8445], ["O", 0.6328, 0.1946, 0.7301], ["O", 0.3912, 0.5533, 0.9197], ["O", 0.2797, 0.7904, 0.7195]]}, "structure_after_r2scan": {"lattice_angstrom": [[9.567, 5.524, 0.0], [-9.567, 5.524, 0.0], [0.0, 0.0, 46.39]], "sites_fractional": [["Ga", 0.0032, 0.5068, 0.6062], ["Ga", 0.1722, 0.838, 0.6002], ["Ga", 0.0005, 0.0037, 0.6041], ["Ga", 0.1715, 0.3374, 0.6058], ["Ga", 0.3358, 0.668, 0.6029], ["Ga", 0.3342, 0.1699, 0.6036], ["Ga", 0.5062, 0.5066, 0.6057], ["Ga", 0.6714, 0.8396, 0.6061], ["Ga", 0.4998, 0.0005, 0.6033], ["Ga", 0.6745, 0.3345, 0.6035], ["Ga", 0.8393, 0.6728, 0.605], ["Ga", 0.8322, 0.1673, 0.6047], ["N", 0.1701, 0.6679, 0.5898], ["N", 0.3377, 0.0067, 0.589], ["N", 0.168, 0.1706, 0.591], ["N", 0.3372, 0.501, 0.5907], ["N", 0.5041, 0.8358, 0.5908], ["N", 0.5055, 0.3378, 0.5924], ["N", 0.6738, 0.6744, 0.5916], ["N", 0.8329, 0.0033, 0.5904], ["N", 0.6668, 0.1646, 0.5897], ["N", 0.8382, 0.5065, 0.5909], ["N", 0.0034, 0.8392, 0.5901], ["N", 0.0018, 0.3373, 0.5931], ["Ga", 0.1668, 0.6657, 0.5482], ["Ga", 0.3346, 0.0015, 0.5478], ["Ga", 0.1665, 0.1672, 0.5489], ["Ga", 0.3338, 0.4996, 0.5489], ["Ga", 0.5013, 0.8339, 0.5488], ["Ga", 0.501, 0.3344, 0.5494], ["Ga", 0.668, 0.6682, 0.5494], ["Ga", 0.8324, 0.0, 0.5488], ["Ga", 0.6667, 0.166, 0.5483], ["Ga", 0.8347, 0.5016, 0.549], ["Ga", 0.9994, 0.834, 0.5484], ["Ga", 0.0004, 0.3341, 0.5498], ["N", 0.0, 0.5, 0.535], ["N", 0.1667, 0.8333, 0.535], ["N", 0.0, 0.0, 0.535], ["N", 0.1667, 0.3333, 0.535], ["N", 0.3333, 0.6667, 0.535], ["N", 0.3333, 0.1667, 0.535], ["N", 0.5, 0.5, 0.535], ["N", 0.6667, 0.8333, 0.535], ["N", 0.5, 0.0, 0.535], ["N", 0.6667, 0.3333, 0.535], ["N", 0.8333, 0.6667, 0.535], ["N", 0.8333, 0.1667, 0.535], ["Ga", 0.0, 0.5, 0.4928], ["Ga", 0.1667, 0.8333, 0.4928], ["Ga", 0.0, 0.0, 0.4928], ["Ga", 0.1667, 0.3333, 0.4928], ["Ga", 0.3333, 0.6667, 0.4928], ["Ga", 0.3333, 0.1667, 0.4928], ["Ga", 0.5, 0.5, 0.4928], ["Ga", 0.6667, 0.8333, 0.4928], ["Ga", 0.5, 0.0, 0.4928], ["Ga", 0.6667, 0.3333, 0.4928], ["Ga", 0.8333, 0.6667, 0.4928], ["Ga", 0.8333, 0.1667, 0.4928], ["N", 0.1667, 0.6667, 0.479], ["N", 0.3333, 1.0, 0.479], ["N", 0.1667, 0.1667, 0.479], ["N", 0.3333, 0.5, 0.479], ["N", 0.5, 0.8333, 0.479], ["N", 0.5, 0.3333, 0.479], ["N", 0.6667, 0.6667, 0.479], ["N", 0.8333, 1.0, 0.479], ["N", 0.6667, 0.1667, 0.479], ["N", 0.8333, 0.5, 0.479], ["N", 0.0, 0.8333, 0.479], ["N", 1.0, 0.3333, 0.479], ["Ga", 0.1667, 0.6667, 0.4369], ["Ga", 0.3333, 1.0, 0.4369], ["Ga", 0.1667, 0.1667, 0.4369], ["Ga", 0.3333, 0.5, 0.4369], ["Ga", 0.5, 0.8333, 0.4369], ["Ga", 0.5, 0.3333, 0.4369], ["Ga", 0.6667, 0.6667, 0.4369], ["Ga", 0.8333, 1.0, 0.4369], ["Ga", 0.6667, 0.1667, 0.4369], ["Ga", 0.8333, 0.5, 0.4369], ["Ga", 0.0, 0.8333, 0.4369], ["Ga", 1.0, 0.3333, 0.4369], ["N", 0.0, 0.5, 0.4231], ["N", 0.1667, 0.8333, 0.4231], ["N", 0.0, 0.0, 0.4231], ["N", 0.1667, 0.3333, 0.4231], ["N", 0.3333, 0.6667, 0.4231], ["N", 0.3333, 0.1667, 0.4231], ["N", 0.5, 0.5, 0.4231], ["N", 0.6667, 0.8333, 0.4231], ["N", 0.5, 0.0, 0.4231], ["N", 0.6667, 0.3333, 0.4231], ["N", 0.8333, 0.6667, 0.4231], ["N", 0.8333, 0.1667, 0.4231], ["Ga", 0.0, 0.5, 0.3809], ["Ga", 0.1667, 0.8333, 0.3809], ["Ga", 0.0, 0.0, 0.3809], ["Ga", 0.1667, 0.3333, 0.3809], ["Ga", 0.3333, 0.6667, 0.3809], ["Ga", 0.3333, 0.1667, 0.3809], ["Ga", 0.5, 0.5, 0.3809], ["Ga", 0.6667, 0.8333, 0.3809], ["Ga", 0.5, 0.0, 0.3809], ["Ga", 0.6667, 0.3333, 0.3809], ["Ga", 0.8333, 0.6667, 0.3809], ["Ga", 0.8333, 0.1667, 0.3809], ["N", 0.1667, 0.6667, 0.3671], ["N", 0.3333, 1.0, 0.3671], ["N", 0.1667, 0.1667, 0.3671], ["N", 0.3333, 0.5, 0.3671], ["N", 0.5, 0.8333, 0.3671], ["N", 0.5, 0.3333, 0.3671], ["N", 0.6667, 0.6667, 0.3671], ["N", 0.8333, 1.0, 0.3671], ["N", 0.6667, 0.1667, 0.3671], ["N", 0.8333, 0.5, 0.3671], ["N", 0.0, 0.8333, 0.3671], ["N", 1.0, 0.3333, 0.3671], ["H", 0.3333, 1.0, 0.3451], ["H", 0.1667, 0.1667, 0.3451], ["H", 0.3333, 0.5, 0.3451], ["H", 0.5, 0.8333, 0.3451], ["H", 0.6667, 0.6667, 0.3451], ["H", 0.6667, 0.1667, 0.3451], ["H", 0.8333, 0.5, 0.3451], ["H", 0.0, 0.8333, 0.3451], ["H", 1.0, 0.3333, 0.3451], ["Ga", 0.9962, 0.4933, 0.0011], ["Ga", 0.1662, 0.8373, 0.9996], ["Ga", 0.993, 0.9942, 0.0004], ["Ga", 0.1651, 0.3309, 0.0019], ["Ga", 0.3324, 0.6634, 0.9996], ["Ga", 0.3286, 0.1637, 0.0009], ["Ga", 0.4953, 0.4952, 0.0004], ["Ga", 0.6639, 0.8286, 0.9984], ["Ga", 0.5012, 0.9994, 0.9998], ["Ga", 0.6624, 0.3289, 0.003], ["Ga", 0.8282, 0.6589, 0.001], ["Ga", 0.8267, 0.1624, 0.0001], ["N", 0.1651, 0.6674, 0.0122], ["N", 0.3349, 0.0, 0.0137], ["N", 0.1609, 0.1596, 0.0141], ["N", 0.3319, 0.4989, 0.0148], ["N", 0.4989, 0.8314, 0.0129], ["N", 0.4934, 0.3282, 0.0149], ["N", 0.6625, 0.6618, 0.0139], ["N", 0.8281, 0.9962, 0.0137], ["N", 0.6633, 0.1638, 0.0154], ["N", 0.8321, 0.4966, 0.0147], ["N", 0.996, 0.8276, 0.0137], ["N", 0.9964, 0.326, 0.0145], ["Ga", 0.167, 0.6673, 0.0552], ["Ga", 0.3343, 0.0003, 0.0558], ["Ga", 0.1657, 0.1655, 0.0561], ["Ga", 0.3338, 0.5004, 0.0563], ["Ga", 0.5005, 0.8333, 0.0552], ["Ga", 0.4987, 0.3328, 0.0564], ["Ga", 0.6659, 0.6664, 0.0557], ["Ga", 0.8323, 0.9994, 0.0556], ["Ga", 0.6662, 0.1659, 0.0565], ["Ga", 0.8336, 0.5002, 0.0565], ["Ga", 0.9996, 0.8326, 0.0558], ["Ga", 0.9991, 0.3316, 0.0562], ["N", 0.0, 0.5, 0.0698], ["N", 0.1667, 0.8333, 0.0698], ["N", 0.0, 0.0, 0.0698], ["N", 0.1667, 0.3333, 0.0698], ["N", 0.3333, 0.6667, 0.0698], ["N", 0.3333, 0.1667, 0.0698], ["N", 0.5, 0.5, 0.0698], ["N", 0.6667, 0.8333, 0.0698], ["N", 0.5, 0.0, 0.0698], ["N", 0.6667, 0.3333, 0.0698], ["N", 0.8333, 0.6667, 0.0698], ["N", 0.8333, 0.1667, 0.0698], ["Ga", 0.0, 0.5, 0.112], ["Ga", 0.1667, 0.8333, 0.112], ["Ga", 0.0, 0.0, 0.112], ["Ga", 0.1667, 0.3333, 0.112], ["Ga", 0.3333, 0.6667, 0.112], ["Ga", 0.3333, 0.1667, 0.112], ["Ga", 0.5, 0.5, 0.112], ["Ga", 0.6667, 0.8333, 0.112], ["Ga", 0.5, 0.0, 0.112], ["Ga", 0.6667, 0.3333, 0.112], ["Ga", 0.8333, 0.6667, 0.112], ["Ga", 0.8333, 0.1667, 0.112], ["N", 0.1667, 0.6667, 0.1258], ["N", 0.3333, 1.0, 0.1258], ["N", 0.1667, 0.1667, 0.1258], ["N", 0.3333, 0.5, 0.1258], ["N", 0.5, 0.8333, 0.1258], ["N", 0.5, 0.3333, 0.1258], ["N", 0.6667, 0.6667, 0.1258], ["N", 0.8333, 1.0, 0.1258], ["N", 0.6667, 0.1667, 0.1258], ["N", 0.8333, 0.5, 0.1258], ["N", 0.0, 0.8333, 0.1258], ["N", 1.0, 0.3333, 0.1258], ["Ga", 0.1667, 0.6667, 0.168], ["Ga", 0.3333, 1.0, 0.168], ["Ga", 0.1667, 0.1667, 0.168], ["Ga", 0.3333, 0.5, 0.168], ["Ga", 0.5, 0.8333, 0.168], ["Ga", 0.5, 0.3333, 0.168], ["Ga", 0.6667, 0.6667, 0.168], ["Ga", 0.8333, 1.0, 0.168], ["Ga", 0.6667, 0.1667, 0.168], ["Ga", 0.8333, 0.5, 0.168], ["Ga", 0.0, 0.8333, 0.168], ["Ga", 1.0, 0.3333, 0.168], ["N", 0.0, 0.5, 0.1818], ["N", 0.1667, 0.8333, 0.1818], ["N", 0.0, 0.0, 0.1818], ["N", 0.1667, 0.3333, 0.1818], ["N", 0.3333, 0.6667, 0.1818], ["N", 0.3333, 0.1667, 0.1818], ["N", 0.5, 0.5, 0.1818], ["N", 0.6667, 0.8333, 0.1818], ["N", 0.5, 0.0, 0.1818], ["N", 0.6667, 0.3333, 0.1818], ["N", 0.8333, 0.6667, 0.1818], ["N", 0.8333, 0.1667, 0.1818], ["Ga", 0.0, 0.5, 0.2239], ["Ga", 0.1667, 0.8333, 0.2239], ["Ga", 0.0, 0.0, 0.2239], ["Ga", 0.1667, 0.3333, 0.2239], ["Ga", 0.3333, 0.6667, 0.2239], ["Ga", 0.3333, 0.1667, 0.2239], ["Ga", 0.5, 0.5, 0.2239], ["Ga", 0.6667, 0.8333, 0.2239], ["Ga", 0.5, 0.0, 0.2239], ["Ga", 0.6667, 0.3333, 0.2239], ["Ga", 0.8333, 0.6667, 0.2239], ["Ga", 0.8333, 0.1667, 0.2239], ["N", 0.1667, 0.6667, 0.2377], ["N", 0.3333, 1.0, 0.2377], ["N", 0.1667, 0.1667, 0.2377], ["N", 0.3333, 0.5, 0.2377], ["N", 0.5, 0.8333, 0.2377], ["N", 0.5, 0.3333, 0.2377], ["N", 0.6667, 0.6667, 0.2377], ["N", 0.8333, 1.0, 0.2377], ["N", 0.6667, 0.1667, 0.2377], ["N", 0.8333, 0.5, 0.2377], ["N", 0.0, 0.8333, 0.2377], ["N", 1.0, 0.3333, 0.2377], ["H", 0.3333, 1.0, 0.2597], ["H", 0.1667, 0.1667, 0.2597], ["H", 0.3333, 0.5, 0.2597], ["H", 0.5, 0.8333, 0.2597], ["H", 0.6667, 0.6667, 0.2597], ["H", 0.6667, 0.1667, 0.2597], ["H", 0.8333, 0.5, 0.2597], ["H", 0.0, 0.8333, 0.2597], ["H", 1.0, 0.3333, 0.2597], ["O", 0.36, 0.6762, 0.6423], ["Ta", 0.4977, 0.6793, 0.6642], ["O", 0.5239, 0.8353, 0.9006], ["O", 0.8507, 0.1272, 0.8243], ["O", 0.5722, 0.5634, 0.801], ["O", 0.2804, 0.7944, 0.7998], ["O", 0.1886, 0.8926, 0.9609], ["O", 0.7284, 0.3248, 0.6399], ["O", 0.7054, 0.6729, 0.7215], ["O", 0.4586, 0.6323, 0.7478], ["O", 0.625, 0.3113, 0.8141], ["O", 0.0981, 0.196, 0.793], ["O", 0.1684, 0.5182, 0.9276], ["B", 0.1425, 0.7363, 0.7944], ["O", 0.3631, 0.1807, 0.7785], ["Ta", 0.7508, 0.227, 0.8186], ["O", 0.3012, 0.4397, 0.7884], ["O", 0.1827, 0.8977, 0.6886], ["Ta", 0.3159, 0.6112, 0.7209], ["O", 0.2243, 0.3042, 0.7263], ["O", 0.476, 0.7304, 0.807], ["Ta", 0.8325, 0.8095, 0.9396], ["O", 0.7296, 0.2227, 0.863], ["O", 0.6817, 0.8115, 0.9594], ["Ta", 0.7522, 0.1076, 0.7448], ["Ta", 0.1339, 0.8114, 0.7295], ["Ta", 0.183, 0.3477, 0.685], ["O", 0.483, 0.335, 0.9156], ["O", 0.665, 0.8493, 0.6479], ["O", 0.2267, 0.5407, 0.8379], ["O", 0.8577, 0.8559, 0.6898], ["B", 0.0275, 0.0574, 0.7963], ["B", 0.0355, 0.1763, 0.9016], ["O", 0.5008, 0.6172, 0.8612], ["B", 0.9153, 0.857, 0.7626], ["O", 0.9814, 0.8277, 0.9136], ["O", 0.6543, 0.1243, 0.9189], ["Ta", 0.8253, 0.2935, 0.8958], ["O", 0.012, 0.1726, 0.6867], ["B", 0.8308, 0.7802, 0.7141], ["O", 0.3038, 0.1491, 0.9588], ["Ta", 0.3948, 0.5438, 0.8216], ["O", 0.958, 0.9892, 0.8208], ["B", 0.66, 0.0999, 0.9488], ["O", 0.0277, 0.6231, 0.9298], ["O", 0.1869, 0.8485, 0.6396], ["O", 0.3557, 0.6549, 0.9611], ["Ta", 0.4544, 0.9659, 0.9072], ["O", 0.9946, 0.4517, 0.9634], ["Ta", 0.6125, 0.6168, 0.7596], ["O", 0.6585, 0.3368, 0.9641], ["Ta", 0.1456, 0.3236, 0.7601], ["O", 0.7625, 0.2199, 0.7788], ["O", 0.804, 0.6398, 0.9604], ["Ta", 0.5527, 0.6862, 0.8973], ["O", 0.965, 0.9569, 0.9615], ["O", 0.6371, 0.9415, 0.7656], ["O", 0.5714, 0.4334, 0.7584], ["O", 0.5769, 0.0305, 0.8201], ["B", 0.7459, 0.234, 0.6557], ["O", 0.9796, 0.445, 0.8781], ["O", 0.9539, 0.214, 0.7476], ["O", 0.1429, 0.4829, 0.6955], ["Ta", 0.1265, 0.7861, 0.908], ["B", 0.3009, 0.5794, 0.9373], ["O", 0.0483, 0.6697, 0.8157], ["B", 0.847, 0.9537, 0.882], ["O", 0.9922, 0.6628, 0.7031], ["O", 0.2848, 0.009, 0.9179], ["O", 0.4735, 0.1339, 0.6924], ["O", 0.7888, 0.7732, 0.7739], ["O", 0.5254, 0.0199, 0.9596], ["Ta", 0.3242, 0.3274, 0.9356], ["O", 0.1755, 0.2425, 0.9087], ["O", 0.8815, 0.6962, 0.6444], ["Ta", 0.0316, 0.7059, 0.6635], ["O", 0.0916, 0.7396, 0.7673], ["Ta", 0.652, 0.4523, 0.936], ["O", 0.3172, 0.1483, 0.6436], ["O", 0.0325, 0.5579, 0.6451], ["O", 0.7584, 0.0224, 0.7084], ["O", 0.4691, 0.7612, 0.698], ["Ta", 0.3425, 0.021, 0.664], ["B", 0.6068, 0.178, 0.7018], ["O", 0.021, 0.9759, 0.7732], ["O", 0.251, 0.0001, 0.7423], ["O", 0.5298, 0.5487, 0.644], ["O", 0.437, 0.0161, 0.7695], ["B", 0.2588, 0.0161, 0.9467], ["O", 0.7642, 0.4139, 0.9112], ["B", 0.0643, 0.5312, 0.941], ["O", 0.9207, 0.4016, 0.8243], ["O", 0.8025, 0.1512, 0.6456], ["O", 0.4926, 0.4557, 0.9614], ["O", 0.6705, 0.6222, 0.9153], ["O", 0.3807, 0.5103, 0.6916], ["Ta", 0.8509, 0.0111, 0.6727], ["O", 0.765, 0.8636, 0.9033], ["O", 0.1931, 0.3486, 0.6451], ["O", 0.7864, 0.9369, 0.856], ["Ta", 0.4825, 0.9, 0.7929], ["O", 0.1067, 0.7135, 0.8711], ["O", 0.2958, 0.7908, 0.918], ["Ta", 0.4956, 0.348, 0.7984], ["O", 0.1764, 0.5043, 0.7513], ["O", 0.211, 0.3339, 0.964], ["B", 0.3511, 0.0673, 0.7633], ["O", 0.9835, 0.0529, 0.8869], ["O", 0.4272, 0.9956, 0.8722], ["B", 0.8663, 0.0211, 0.8333], ["O", 0.9591, 0.0088, 0.6418], ["O", 0.4709, 0.9969, 0.6427], ["O", 0.7828, 0.1438, 0.9617], ["O", 0.9471, 0.2247, 0.908], ["O", 0.9441, 0.8302, 0.7341], ["O", 0.7192, 0.2251, 0.6843], ["O", 0.4029, 0.3683, 0.8304], ["Ta", 0.0678, 0.5559, 0.8446], ["O", 0.6331, 0.1697, 0.73], ["O", 0.3871, 0.5432, 0.9196], ["O", 0.2645, 0.752, 0.7251]]}, "definitions": "The barrier for holes is the channel's valence edge less the insulator's, and that for electrons is the insulator's conduction edge less the channel's. By our own rule, the glass's valence edge passes over one filled level for every 20 anions, which in oxides usually puts it 0.2 to 0.7 eV under the highest, and with nitrogen can put it further. Its conduction edge passes over up to as many empty levels that are spread over fewer than ten atoms.", "run_times": ["r²SCAN and HSE06 on the channel's crystal (4 atoms): 11 s on 16 vCPUs (Intel Xeon).", "melt, quench and vibrations of the glass with PET-MAD, 6 runs (105 atoms): 1,685 to 2,879 s each on 4 vCPUs (AMD EPYC).", "r²SCAN relaxation of the glass in the DFT code, 6 runs (105 atoms): 260 to 585 s each on 16 vCPUs (AMD EPYC, Intel Xeon).", "levels of the glass in the DFT code, once with HSE06 and twice with dielectric-dependent PBE0, 6 runs (105 atoms): 234 to 442 s each on 16 vCPUs (AMD EPYC).", "melt and quench of the insulator on the channel with PET-MAD, 10 runs (289 atoms): 1,073 to 2,829 s each on 16 vCPUs (AMD EPYC).", "r²SCAN relaxation of the stack in the DFT code, 10 runs (379 atoms): 399 to 1,806 s each on 16 vCPUs (AMD EPYC, Intel Xeon)."]}